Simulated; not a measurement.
{"what": "Modifying a surface, as before an etch: N replaced by 3 F, on bare NbN(100)", "coverage": "1 exchange in the cell, which is 1.3 per nm², or 1/8 for each (1×1) cell of the unreconstructed face", "series": "The coverage changes, through 1, 2, 4, 6 and 8 in the cell.", "method": "Plane-wave PAW DFT in our DFT code, with a smooth cutoff centred on 570 eV, a shifted 4×4 mesh, a dipole correction, and Gaussian smearing of 0.2 eV, extrapolated to zero. Slabs and gases were relaxed in r²SCAN+rVV10. RPBE and rev-vdW-DF2 are single points on the r²SCAN+rVV10 structures and lattice, and of those only rev-vdW-DF2 has dispersion. The cell keeps the untreated lattice, so a modified layer can be strained. Energies have no zero-point, thermal or spin–orbit terms, and none is a barrier. Each slab's energy had a search for lower electronic states, spin-polarised ones included. Each gas is the lowest of a few shapes, in each functional's own lowest spin, which needn't be the measured ground state.", "starting_surface": "Nb₃₂N₃₂, over 77.5 Å². The slab was cut from the bulk crystal, with 4 atomic layers. The lowest 2 are held at the bulk's places.", "search": "Basin hopping with short anneals, on the learned potentials PET-MAD-XS and PET-MAD-S (1.6), which have no spin, tried 5,359 structures, with the added atoms on the surface, in its bonds and beneath it. The lowest structures with other added elements were also tried here, first on a learned potential. The surface's own atoms could move, but none was added or lost beyond the exchange, which fixes only the net composition. A structure didn't count if a molecule had come off, if two like added atoms had bonded, if one lay among the held atoms, or if it stood over 6 Å above the starting top. DFT calculated 9 of them and relaxed 2, with PET-MAD-S choosing the optimiser's steps. DFT ranked them without spin, apart from the few that had a search for lower states. The lowest in this cell needn't be the real surface's form, nor one that it can reach.", "known_errors": "This surface's values haven't been checked against measurements. On elemental metals, r²SCAN+rVV10 overbound 14 measured adatoms by a mean 12% of their bonds (0.41 eV), and RPBE erred by 5%. Against nine measured enthalpies of reactions among main-group gases, the bare electronic energies were off by a mean 2% (0.16 eV) in r²SCAN+rVV10, 8% in RPBE, 5% in rev-vdW-DF2 and 2% in HSE06. Against four of tungsten's fluorides, which also lack spin–orbit coupling, r²SCAN+rVV10 overbound by a mean 7% (0.9 eV). Removal energies haven't been checked against measurements, and aren't etch rates. They can jump by several eV between coverages, with how well the hole heals. Of about 1,600 whose remaining atoms another calculation also reached, a fifth were over 10% lower with the rest in its lowest known form. RPBE's removal energies can be far below the others'. In one test each on Si, TiN and HfO₂, relaxing the slabs in RPBE at its own volume raised them by 1, 5 and 19% (up to 0.65 eV), which closed under a fifth of that difference. A second search, twice as hard and from another seed, ended over 0.05 eV a cell above or below the first in 3 of 78 plain overlayers, and in 33 of 76 rebuilt layers. Those 33 differed by a median 3% of the mean reaction energy (0.04 eV), and four by over 10%. On the same structures and one k-point, VASP differed from our DFT code by a mean 0.7% in both 173 reaction energies (0.01 eV) and 100 removal energies (0.03 eV).", "lowest_structure_in_r²SCAN+rVV10": "The added atoms lie on the surface, and break none of its back bonds.", "reaction_energies_eV (negative is downhill)": [{"reaction": "N(surface) + 3 HF(g) → 3 F(surface) + NH₃(g)", "mean_from_the_starting_surface": {"r²SCAN+rVV10": -4.3, "RPBE": -3.52, "rev-vdW-DF2": -3.47}, "methods_on_its_sign": "they agree"}, {"reaction": "N(surface) + 3/2 F₂(g) → 3 F(surface) + 1/2 N₂(g)", "mean_from_the_starting_surface": {"r²SCAN+rVV10": -11.74, "RPBE": -10.82, "rev-vdW-DF2": -10.76}, "methods_on_its_sign": "they agree"}], "taking_off_an_atom": {"about": "The energy to take one atom of the surface into the gas, alone or with ligands from within 5 Å. PET-MAD-S ranked up to 12 unlike atoms that have enough within that reach, mostly with only their own and the nearest others, and DFT relaxed what the easiest of those left behind. That had no further search, so each value is an upper bound on its reaction's energy in this cell. A lone atom was taken from a modified site. Bonds and moves are net changes, since a like atom can drop into the hole. Only these products were tried.", "from_this_surface": [{"leaves_as": "NbF(g)", "its_unpaired_electrons_in_r²SCAN+rVV10": 4, "energy_eV": {"r²SCAN+rVV10": 7.64, "RPBE": 6.48, "rev-vdW-DF2": 8.0}, "methods_on_the_sign": "they agree", "bonds_cut": {"Nb–N": 5, "Nb–F": 1}, "its_ligands": "It had none of its 1 ligand, and took 1 from other atoms.", "atoms_tried": 8, "largest_move_of_the_rest_Å": 0.37}], "from_the_starting_surface": [{"leaves_as": "Nb(g)", "its_unpaired_electrons_in_r²SCAN+rVV10": 5, "energy_eV": {"r²SCAN+rVV10": 8.64, "RPBE": 7.92, "rev-vdW-DF2": 9.38}, "methods_on_the_sign": "they agree", "bonds_cut": {"Nb–N": 5}, "atoms_tried": 1, "largest_move_of_the_rest_Å": 0.2}]}, "the_modified_layer": {"about": "All in r²SCAN+rVV10, as means over each group. For the surface's own atoms, two numbers are the values before and after the modification. Bonds are judged by distance. A back bond joins two of the starting surface's atoms, other than H and terminal groups, and counts as broken once it's 25% longer or another atom has gone into it. ICOHP (more negative for a stronger covalent bond, and not a bond energy) and the bond order ICOBI come from our DFT code's own, still provisional projection, and compare only between bonds of the same elements. Bader's charges are left out where their basins are in doubt. Löwdin's depend on the projection, and show only trends.", "added_atoms": [{"atoms": "3 F, bonded to 1 Nb", "height_over_those_Å": 1.89, "Bader_charge_e": -0.67, "Löwdin_charge_e": -0.44, "F–Nb": {"length_Å": 1.9, "ICOHP_eV": -6.17, "ICOBI": 0.75}}], "lowest_and_highest_added_atom_over_the_starting_top_Å": [1.81, 1.82], "mean_distance_to_the_nearest_like_added_atom_Å": {"F": 3.12}, "the_surface's_atoms": [{"atoms": "3 Nb, bonded to 1 F of the added atoms", "rise_Å": 0.23, "Bader_charge_e": [1.81, 2.16], "change_of_Löwdin_charge_e": 0.26, "back_bonds_an_atom": {"before": 5.0, "kept": 5.0}, "kept_back_bonds": {"to": "N", "length_Å": [2.19, 2.236], "ICOHP_eV": [-3.76, -3.33], "ICOBI": [0.57, 0.485]}}], "broken_back_bonds_in_the_cell": 0}, "levels_eV": {"work_function_before_and_after": {"r²SCAN+rVV10": [3.18, 5.07], "RPBE": [3.0, 4.86], "rev-vdW-DF2": [3.56, 5.31]}, "its_change": {"r²SCAN+rVV10": 1.9, "RPBE": 1.86, "rev-vdW-DF2": 1.75}}, "other_structures": {"others_that_r²SCAN+rVV10_relaxed_to_within_0.01_to_0.2_eV_a_cell": 1}, "structure": {"about": "Relaxed in r²SCAN+rVV10, in Cartesian Å, and without its 32 deepest atoms.", "cell": [[8.805, 0.0, 0.0], [0.0, 8.805, 0.0], [0.0, 0.0, 26.0]], "added": ["F 6.56 2.09 10.58", "F 2.24 6.67 10.57", "F 4.29 4.38 10.57"], "others": ["N 6.63 4.47 8.90", "N 8.75 6.55 8.85", "Nb 6.56 2.33 8.69", "Nb 4.50 4.37 8.69", "Nb 2.06 6.69 8.68", "N 8.79 2.19 8.68", "N 2.21 0.05 8.67", "N 4.37 2.20 8.60", "N 2.15 4.41 8.58", "N 6.61 8.79 8.57", "N 4.42 6.60 8.55", "Nb 8.72 4.38 8.48", "Nb 6.66 6.56 8.48", "Nb 0.03 8.71 8.47", "Nb 4.40 8.80 8.45", "Nb 2.14 2.21 8.43", "Nb 6.52 4.36 6.61", "Nb 0.05 6.72 6.58", "Nb 0.11 2.36 6.48", "N 4.35 4.39 6.45", "N 6.67 2.20 6.44", "Nb 2.09 4.30 6.44", "N 2.20 6.55 6.44", "N 0.02 0.10 6.43", "Nb 2.37 8.77 6.42", "N 6.61 6.59 6.42", "Nb 4.45 2.04 6.41", "Nb 4.38 6.75 6.41", "Nb 6.46 0.02 6.41", "N 8.70 4.56 6.40", "N 2.29 2.13 6.36"]}, "run_times": ["r²SCAN+rVV10 relaxation of the starting surface in our DFT code, with other functionals' single points (64 atoms): 2,398 s on 16 vCPUs (Intel Xeon).", "r²SCAN+rVV10 relaxations of a gas in our DFT code, with other functionals' single points, 6 runs (1 to 4 atoms): 56 to 2,282 s each on 8 vCPUs (AMD EPYC, AMD EPYC 9755).", "relaxations with the treatment undone, on the learned potential PET-MAD-S (1.6): 49 s on 32 vCPUs (AMD EPYC 9755).", "r²SCAN+rVV10 relaxations of the surfaces that products leave behind, in our DFT code, with other functionals' single points, 3 runs (63 to 64 atoms): 1,122 to 3,230 s each on 32 vCPUs (AMD EPYC 9755, Intel Xeon 6975P-C).", "basin hopping on the learned potentials PET-MAD-XS and PET-MAD-S (1.6), 2 runs (66 atoms): 839 to 951 s each on 16 vCPUs (AMD EPYC).", "r²SCAN+rVV10 relaxations of a coverage's candidates in our DFT code, with other functionals' single points (66 atoms): 2,057 s on 32 vCPUs (AMD EPYC 9755).", "relaxations with a learned potential, and not DFT, 2 runs (66 atoms): 1 to 2 s each on one shared H100."]}